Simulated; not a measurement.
{"formula": "CoRu7", "space_group": "P-6m2", "property": "dilute substitutional solute", "of": {"solute": "P"}, "method": {"name": "r²SCAN supercell, relaxed in a fixed cell and corrected for its strain", "program": "dft", "known_error": "In pure non-magnetic metals, plain r²SCAN missed 22 measured heats of solution by 0.13 eV on average and up to 0.5, 32 changes of volume by 0.6 Å³ and up to 3.8, with transition metals' the worst, and 18 bindings with a vacancy by 0.07 eV and up to 0.2, and all three heats at saturation were 0.3 to 0.7 eV too high; no compound was checked; no magnet was checked in this functional."}, "notes": ["One atom of P took the place of one of Ru or Co in an antiferromagnetic supercell of 64 atoms that repeats every 10.0 Å, and the atoms were relaxed in the fixed cell. Each of six unlike sites was calculated.", "No site between the atoms was calculated. Each relaxation kept its starting symmetry, so a lower form with less would have been missed. Zero-point motion and the entropy of vibrations are left out.", "An element's sites are numbered in the order in which the structure lists them.", "The remaining notes are on the crystal's structure and ground state.", "r²SCAN puts the magnetic metals Cr, Fe and Co too low in energy beside many of their compounds, so one that has been made can seem unstable, most of all where that element is among its competing phases.", "r²SCAN can give a metal moments that are too large, or that the real one lacks, and can choose the wrong order."], "caution": "The crystal's structure or ground state is in some doubt; see the notes after the results.", "structure": {"cell": {"a": 5.368, "c": 4.224}, "sites": [["Co", "1a", 0, 0, 0], ["Ru", "1d", "1/3", "2/3", 0.5], ["Ru", "3j", 0.5001, 0.4999, 0], ["Ru", "3k", 0.838, 0.162, 0.5]], "relaxed_in": "r²SCAN", "starting_structure": "an ordered model of a disordered alloy, made by putting other elements into a structure from the Materials Project or the Crystallography Open Database and relaxing it with the learned potential PET-OMat"}, "values": {"replaces": "Ru", "site": ["Ru", "3k", 0.838, 0.162, 0.5], "heat_of_solution_from_its_element_eV": -0.04, "chemical_potential_of_the_replaced_atom_for_that_heat_from_its_element_eV": 0.0, "heat_of_solution_at_saturation_eV": 1.43, "change_of_volume_Å3_per_solute_atom": -1.5}, "ground_state": {"method": "r²SCAN", "program": "dft", "energy_above_hull_meV_per_atom": 77, "magnetic_order": "antiferromagnetic"}, "notes_on_the_results": {"notes": ["Its heat of solution on Ru3 is −0.04 eV, counted from black P (space group Cmce; measured enthalpies usually start from red P or else from white P, which lies higher), so dissolving it gives off heat. That is for the growth of the host that favours the solute most, with a chemical potential, counted from the element at 0 K, of 0.00 eV for Ru, in equilibrium with elemental Co. It would be −0.02 eV on Ru3, 0.03 eV on Ru2, 0.05 eV on Ru2, 0.12 eV on Ru1 and 0.14 eV on Co, in the growth that favours each. At saturation the heat on Ru3 is 1.43 eV, with chemical potentials, counted from the elements at 0 K, of −1.47 eV for P and 0.00 eV for Ru, in equilibrium with elemental Ru and solid CoRuP (structure by analogy). That heat depends on how stable solid CoRuP really is, for which only a predicted structure was used. The higher that is, the less dissolves. The host lies 77 meV per atom above its competing phases, which set the chemical potentials. Its own atoms' are on average that much higher, and one element's may be several times that, which would shift the heats.", "Relaxing moves the nearest atoms: 2 Co by 0.03 Å outwards on average; 10 Ru by 0.01 Å inwards on average. By the cell's stress and the host's bulk modulus, each atom of P would shrink the crystal by 1.5 Å³, or 12% of a mean atom's volume. The P has next to no moment.", "The remaining notes are on the crystal's structure and ground state.", "A non-collinear magnetic order, of which none was calculated, is likely to be lower."]}, "run_times": {"this_property": ["Choice of a supercell: 3 s on 16 vCPUs (AMD EPYC).", "r²SCAN single point, 7 runs (spin-polarised): from 58 s (16 atoms, 768 k-points) to 8.6 min (64 atoms, 192 k-points) on 16 vCPUs (AMD EPYC), summing to 36 min.", "r²SCAN single point, 2 runs (64 atoms, 192 k-points, spin-polarised): 6.2 to 7.3 min each on 32 vCPUs (AMD EPYC).", "r²SCAN relaxation in a fixed cell, 12 runs (64 atoms, 3×3×3 k-mesh, spin-polarised): from 2.4 min (4 steps) to 5.0 min (7 steps) on 16 vCPUs (AMD EPYC), summing to 39 min.", "Together these used 27 vCPU-hours.", "Its runs, timed or not, include those on the perfect crystal, but not any shared ones behind its elements' energies and its competing phases."]}}